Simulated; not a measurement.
{"film": "amorphous In–Ga–Zn oxide (In:Ga:Zn = 4:1:1)", "defect": "one added H", "series": "Added H atoms in amorphous In–Ga–Zn oxide (In:Ga:Zn = 4:1:1), from site to site", "method": "Plane-wave PAW DFT in our DFT code, at the one k-point (¼, ¼, ¼) and at the film's own fixed lattice. r²SCAN found the structures, with the middle of a smooth cutoff at 330 eV in the searches and then at 540 eV. HSE06, DD-PBE0 and HISS are single points at those structures, at 510 eV. DD-PBE0 has 1/ε∞ = 0.257 of exact exchange, by the film's calculated ε∞, and HISS is a double range-separated hybrid. An even number of electrons was relaxed without spin, and then tested for a lower magnetic state in r²SCAN, but in the hybrids only at saddles with a narrow gap. \"HSE06, relaxed\" is no single point, but has each structure converged again in HSE06. At each charge DFT relaxed starting structures about the site, and for a full shell that stayed there a learned potential proposed more. The lowest form at the site was taken, which needn't be the lowest in the cell. Where hops were searched, it then settled, step by step, into any lower minimum that it reaches with its electrons kept, either over less than 0.2 eV or, if that minimum is no hop away, by a way no higher than its lowest hop. Values are for the settled form unless they say otherwise. H was searched throughout one sphere, of radius 3.5 Å about an O, so its forms lie at different places. At +1 it's a hydroxyl. At −1 it was searched as H⁻ on metal, and separately as a hydroxyl beside two electrons that metals trap within 4.2 Å of the H, and a level takes the lower of those in each method unless it says otherwise. That second search mostly began by drawing two metals together as the O between them made way. It had no learned potential, hops or settling, so how fast its form arises is unknown, and charge 0 wasn't started from it. A formation energy has the Fermi level at the conduction edge, counts O from ½O₂ and H from ½H₂ at rest, and has Kumagai and Oba's correction for a charge's images. A level (q/q′) is the Fermi level at which those charges tie. Levels are counted from the same method's conduction edge in the perfect cell, with its atoms at rest, so a negative one is in the gap and a positive one in the band. That edge is at Γ, from a 2×2×2 mesh. Electrons that spread over more than a quarter of the atoms are the band's, and give no value. Atoms' shares and charges, lengths and harmonic wavenumbers are r²SCAN's. A free energy adds the ideal gas and three modes for each atom that comes or goes, and no other change in the film's vibrations or edges. To see whether the glass itself had relaxed, each full shell's form was undone, with any missing O put back in the best of up to 25 holes. A form one hop away wasn't, and may include such a gain. It's the end of one of the lowest few hops, and others may end lower. In, Ga and Zn count as bonded to O within 2.65, 2.35 and 2.5 Å, and to H within 2.45, 2.2 and 2.25. A bond to O is broken or made if it passes that by 0.15 Å on both sides. Coordinates are in Å from the O, the vacant site, the H or the middle of two H.", "film's_making": "The film is modelled by 7 cubic, periodic and stoichiometric cells of 174 atoms, with no surface and no hydrogen of their own. A learned potential cooled each from a melt, at 10 K/ps from 1,900 to 700 K, at no pressure. 1 more of this film's cells was dropped for beginning to crystallise. r²SCAN relaxed the cells to zero pressure, though a cube keeps a shear stress of about 1 GPa, and aged them: it put a vacancy (neutral, and +2) or a proton at each O, or a hydride beside each metal atom, relaxed, undid that and relaxed again, and kept any form that was over 0.04 eV lower with no O–O or metal–metal bond. A wider search can still find lower ones. A sputtered or ALD film isn't made so, and its structure may differ.", "known_errors": "At 34 sites r²SCAN's search was repeated with twice the effort and another seed. Of their 60 forms, 49 kept their energy within 0.05 eV. Seven came out lower, by up to 0.4 eV (about 30% of r²SCAN's gap), and four higher, by up to 0.75. Forms in five compositions were relaxed again in cells eight times as large, in r²SCAN at the lower cutoff and with no new search. Some bare vacancies then gave their electrons to the band, and fell by 0.4 to 1.5 eV (30% of r²SCAN's gap or more), so the small cell can hold forms that a film wouldn't. They were all three neutral ones whose filled level lay within 0.3 eV of the conduction edge, three of 13 from there to 0.7, and seven of nine at +1 within 0.6, but none of 13 deeper forms. With electrons kept at the defect, 39 levels moved by 0.05 eV (root mean square; 4% of that gap), and 81 formation energies by 0.06, but 20 others, in which more than five atoms move over 0.5 Å, by 0.18 (15%). At the same structures, 16 r²SCAN levels differed in VASP by 0.04 eV, and 40 formation energies by 0.07 (root mean squares; 3 and 5% of the gap). From each method's conduction edge, 29 levels lay on average 0.57 eV higher in r²SCAN than in the RPA with G₀W₀'s edge, and 0.40 higher in HSE06 (19 and 14% of G₀W₀'s gap). DD-PBE0's and HISS's differed from the RPA's by 2 and 5% of it (root mean squares), though their gaps are 17% wider. Those tests were made before the hydroxyl was searched at −1. With about twice the starts its energy stayed within 0.05 eV at 17 of 24 sites, fell at six, by up to 0.3 eV (about 25% of r²SCAN's gap), and rose at one, by 0.4. A site then also starts from the whole cell's other minima, which lowered about one in eight, by a median of 0.3 eV and up to 1.2. Others may be missed by as much. In cells eight times as large, 20 forms with two electrons trapped beside one H were relaxed again too. Five of the nine whose filled level lay over r²SCAN's conduction edge or within 0.3 eV of it gave them to the band, but none of 11 deeper ones. With their electrons kept, their levels moved by 0.05 eV (root mean square; 3% of r²SCAN's gap). With the hydroxyl, 13 r²SCAN levels differed in VASP by 0.02 eV (2% of the gap), and 11 lay on average 0.57 eV over the RPA's, HSE06's 0.36 over, DD-PBE0's 0.04 under and HISS's 0.06 over (19, 12, 1 and 2% of G₀W₀'s gap). The correction for images puts its whole charge at the H, which by a model of two point charges lowers its level by about 0.02 eV.", "lab_check": "We found no measured thermodynamic level or formation energy of this defect in an amorphous film, so those and their trends with composition are unchecked. r²SCAN and HSE06 make H a shallow donor in crystalline ZnO, In₂O₃ and β-Ga₂O₃, as H or muonium is observed to be, while DD-PBE0 and HISS put its (+1/−1) level 0.3 eV under β-Ga₂O₃'s conduction edge. In dense amorphous InGaZnO₄ each method makes the lowest H⁺ stabler than the lowest H⁻ up to the conduction edge, in all eight cells, and in HSE06 no neutral atom was stable at any of 58 sites, as measured carriers and muons imply. A hydroxyl beside two trapped electrons, which was searched after that check, is stabler than the cell's lowest H⁺ at the edge in one of them in DD-PBE0 and HISS, and in none in r²SCAN or HSE06. With no bar set, H⁻'s filled level there (at the 50 or so sites where it stood out from the valence band) was on average 27% shallower in HSE06 than a measured state that grows with H but may be OH's, and 3 to 6% deeper in HISS and DD-PBE0. Five of hydrogen's harmonic wavenumbers in crystalline ZnO and In₂O₃ were 5.3% from measured ones in r²SCAN (root mean square, with the stretches' anharmonicity taken out), which just misses our bar of 5%. HSE06's gap of amorphous InGaZnO₄ is 21% under measured ones, and DD-PBE0's and HISS's are 8 to 9% over.", "cell": {"atoms": "In48 Ga12 Zn12 O102", "side_Å": 13.16, "film's_density_g/cm³": 6.37}, "site": "cell 1, site 126, an O that was chosen at random, apart from its cell's others", "cell's_gap_eV": {"r²SCAN": 1.07, "HSE06": 2.11, "DD-PBE0": 2.86, "HISS": 2.98, "HSE06, relaxed": 2.19}, "calculated_static_permittivity_in_the_correction": 14.0, "charges": [{"charge": "+1", "starting_structures": "50, of which 9 went to another place or bonding", "hydrogen_is": "a hydroxyl", "hydrogen": [{"nearest_O_Å": 0.978, "next_O_Å": 1.87, "between_those_O_Å": 2.61, "nearest_O's_metals": "In at 2.12 Å (6 O), In at 2.12 Å (5 O), In at 2.38 Å (6 O)", "Bader_charge_e": 0.58}], "from_the_chosen_site_Å": 3.2, "film's_change": {"furthest_move": "O by 0.37 Å", "bonds_made": "1 In–O"}, "atoms_within_3.5_Å_xyz": "H 0.00 0.00 0.00; O 0.71 -0.40 -0.54; O -1.84 0.04 -0.29; In -0.87 -1.04 -1.80; O -0.20 -1.50 1.87; O 1.68 1.12 1.49; In 2.08 1.19 -0.90; Zn 0.02 1.97 1.66; In 1.84 -1.14 1.43; In -2.05 -0.49 1.79; O 0.73 2.71 -1.65; O -1.61 1.38 2.64; O -0.66 -3.06 -1.28; O 3.38 -0.44 0.02", "H's_wavenumbers_cm⁻¹": [3490, 1074, 811], "formation_energy_eV": {"r²SCAN": -1.06, "HSE06": -0.89, "DD-PBE0": -0.56, "HISS": -0.53, "HSE06, relaxed": -0.83}, "of_which_the_images'_correction_in_r²SCAN_eV": 0.1, "a_lower_form_one_hop_away": {"hop": "the proton moves to another O", "barrier_in_r²SCAN_eV": 0.4, "formation_energy_eV": {"r²SCAN": -1.14, "HSE06": -0.98, "DD-PBE0": -0.66, "HISS": -0.65, "HSE06, relaxed": -0.93}}, "to_add_for_a_free_energy_eV": {"for its H, against 0.05 bar of H₂": {"100 °C": 0.45}}}, {"charge": "0", "searched_without": "any start from the hydroxyl beside trapped electrons, which with one electron may be a form too, and the lowest", "starting_structures": "2, of which 1 gave electrons to the conduction band", "hydrogen_is": "H on metal", "hydrogen": [{"nearest_O_Å": 1.865, "its_metals": "Zn at 1.81 Å (4 O)", "Bader_charge_e": -0.12}], "from_the_chosen_site_Å": 2.57, "film's_change": {"furthest_move": "Zn by 0.14 Å"}, "formation_energy_eV": {"r²SCAN": 2.19, "HSE06": 2.39, "DD-PBE0": 2.4, "HISS": 2.5}}, {"charge": "−1", "searched_as": "H⁻ on metal", "starting_structures": "45, of which 5 went to another place or bonding and 16 gave electrons to the conduction band", "hydrogen_is": "H on metal", "hydrogen": [{"nearest_O_Å": 2.397, "its_metals": "Zn at 1.65 Å (3 O), Ga at 1.74 Å (4 O)", "Bader_charge_e": -0.48}], "from_the_chosen_site_Å": 2.83, "film's_change": {"furthest_move": "O by 0.86 Å", "move_over_0.5_Å": "1 O", "bonds_made": "2 In–O"}, "atoms_within_3.5_Å_xyz": "H 0.00 0.00 0.00; Zn 0.52 -1.47 -0.55; Ga 1.23 1.13 0.51; Zn -2.15 0.09 -0.92; O -0.23 2.08 1.18; O -2.35 -0.35 0.98; O -1.13 -1.60 -1.70; O 2.12 -0.22 1.50; O 1.88 1.33 -1.25; Zn -1.28 0.86 2.22; O -1.44 1.73 -1.71; O -0.27 -2.78 0.68; O 2.29 -1.49 -1.24; Ga -1.85 -2.08 1.35; In 0.37 1.89 -2.74", "H's_wavenumbers_cm⁻¹": [1648, 1160, 635], "highest_filled_Kohn–Sham_level_with_over_8%_on_H,_where_near_or_over_the_valence_edge_eV": {"r²SCAN": -1.03, "HSE06": -1.88, "DD-PBE0": -2.62, "HISS": -2.7, "HSE06, relaxed": -1.95}, "formation_energy_eV": {"r²SCAN": 1.41, "HSE06": 1.28, "DD-PBE0": 0.94, "HISS": 0.84, "HSE06, relaxed": 1.23}, "of_which_the_images'_correction_in_r²SCAN_eV": 0.09, "to_add_for_a_free_energy_eV": {"for its H, against 0.05 bar of H₂": {"100 °C": 0.33, "250 °C": 0.45}}}, {"charge": "−1", "searched_as": "a hydroxyl beside two trapped electrons", "starting_structures": "100, of which 60 gave electrons to the conduction band, 6 trapped their charge elsewhere in the film and 2 went to another place or bonding", "hydrogen_is": "a hydroxyl", "hydrogen": [{"nearest_O_Å": 0.967, "next_O_Å": 2.26, "between_those_O_Å": 3.1, "nearest_O's_metals": "Ga at 1.84 Å (4 O), In at 2.20 Å (6 O)", "Bader_charge_e": 0.6}], "trapped_electrons": {"of_the_highest_filled_level": "In with 4 O has 26% (and gains 0.74 e), In with 4 O has 11% (and gains 0.27 e)", "closest_of_those_metals": "In–In at 3.01 Å, against 3.52 in the perfect film"}, "from_the_chosen_site_Å": 3.06, "film's_change": {"furthest_move": "O by 2.02 Å", "move_over_0.5_Å": "1 O and 1 Zn", "bonds_broken": "1 In–O and 1 Zn–O", "bonds_made": "1 In–O and 2 Zn–O"}, "atoms_within_3.5_Å_xyz": "H 0.00 0.00 0.00; O 0.72 0.27 0.58; O -2.24 -0.25 -0.18; Ga 2.46 0.33 -0.01; Zn -1.52 -0.31 -2.19; In 0.03 0.73 2.63; O 0.05 -1.34 -2.44; O -1.19 2.25 1.72; O -1.02 -1.04 2.73; O 0.42 -2.93 1.06; Zn -2.68 1.64 -0.15; In 0.28 -2.98 -1.01; O 2.61 0.51 -1.81; O 2.33 -2.37 -0.96; Zn -0.37 3.46 0.37", "H's_wavenumbers_cm⁻¹": [3703, 856, 555], "trapped_electrons'_Kohn–Sham_level_eV": {"r²SCAN": -0.05, "HSE06": -0.53, "DD-PBE0": -1.21, "HISS": -0.96, "HSE06, relaxed": -0.67}, "formation_energy_eV": {"r²SCAN": 1.19, "HSE06": 1.1, "DD-PBE0": 0.78, "HISS": 0.95, "HSE06, relaxed": 1.06}, "of_which_the_images'_correction_in_r²SCAN_eV": 0.07, "to_add_for_a_free_energy_eV": {"for its H, against 0.05 bar of H₂": {"100 °C": 0.43}}, "relaxed_at_+1,_in_r²SCAN_at_the_lower_cutoff": {"over_the_form_given_at_+1_eV": 0.3, "film's_furthest_atom_from_its_first_place_Å": 1.25}}], "level_(+1/−1)_from_the_conduction_edge_eV": {"r²SCAN": 1.12, "HSE06": 0.99, "DD-PBE0": 0.67, "HISS": 0.69, "HSE06, relaxed": 0.94}, "that_level_with_each_form_at_−1_eV": {"searched as H⁻ on metal": {"r²SCAN": 1.23, "HSE06": 1.08, "DD-PBE0": 0.75, "HISS": 0.69, "HSE06, relaxed": 1.03}, "searched as a hydroxyl beside two trapped electrons": {"r²SCAN": 1.12, "HSE06": 0.99, "DD-PBE0": 0.67, "HISS": 0.74, "HSE06, relaxed": 0.94}}, "that_level_with_the_lower_forms_one_hop_away_eV": {"r²SCAN": 1.16, "HSE06": 1.04, "DD-PBE0": 0.72, "HISS": 0.74, "HSE06, relaxed": 0.99}, "stable_charge_at_the_conduction_edge,_before_any_hop": {"r²SCAN": "+1", "HSE06": "+1", "DD-PBE0": "+1", "HISS": "+1", "HSE06, relaxed": "+1"}, "those_methods_agree_on_it": true, "notes": ["At charge 0, in relaxed HSE06, the electrons lie in the conduction band, so there is no value.", "At charge 0, the program warns of gap_may_close in relaxed HSE06.", "At charge 0, relaxing in HSE06 led to another structure, with a move of 1.2 Å, so that has no value.", "In the second form at −1, in r²SCAN, the highest filled level lies over the conduction edge or within 0.3 eV of it, so in a larger cell the band may take its electrons."], "note_on_the_runs": "A run of rough relaxations has up to four, with the time of all and the steps of the longest.", "run_times": ["rough r²SCAN relaxations of a search, in our DFT code, 30 runs (174 to 175 atoms): 38 to 614 s each on 8 vCPUs (AMD EPYC, Intel Xeon).", "relaxations with a learned potential, and not DFT, 2 runs (175 atoms): 7 to 8 s each on one shared H100.", "r²SCAN relaxation and single point, in our DFT code, 4 runs (175 atoms): 204 to 474 s each on 8 vCPUs (AMD EPYC, Intel Xeon).", "single points in HSE06, DD-PBE0, HISS, with the search for lower states, in our DFT code, 4 runs (174 to 175 atoms): 51 to 105 s each on one H200.", "HSE06 relaxation and single point, in our DFT code, 4 runs (174 to 175 atoms): 23 to 61 s each on one H200.", "r²SCAN force constants by finite differences, in our DFT code, 3 runs (175 atoms): 197 to 482 s each on 8 vCPUs (AMD EPYC).", "the molecule H₂ in each method, in our DFT code (2 atoms): 136 s on one H200.", "rough r²SCAN relaxations of a search, in our DFT code, 27 runs (174 to 175 atoms): 208 to 2,614 s each on 4 vCPUs (AMD EPYC, Intel Xeon).", "single points in HSE06, DD-PBE0, HISS, with the search for lower states, in our DFT code (175 atoms): 50 s on one H100.", "HSE06 relaxation and single point, in our DFT code (175 atoms): 38 s on one H100.", "r²SCAN relaxation and single point, in our DFT code (174 atoms): 14 s on one H200.", "single points in r²SCAN, HSE06, DD-PBE0, HISS, with the search for lower states, in our DFT code (174 atoms): 149 s on one H200.", "single points in HSE06, with the search for lower states, in our DFT code (174 atoms): 40 s on one H200."]}